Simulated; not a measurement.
{"formula": "NaYMgWO6", "space_group": "P2_1", "property": "band gap", "method": {"name": "HSE06, without phonons or spin–orbit coupling, but for the values that name the coupling", "program": "dft"}, "notes": ["The change that spin–orbit coupling makes to the gap is from HSE06 made self-consistent with it.", "Coordinates of k are in the reciprocal axes of the conventional cell."], "structure": {"cell": {"a": 5.334, "b": 5.499, "c": 7.782, "beta": 90.32}, "sites": [["Na", "2a", 0.2471, 0, 0.0013], ["Y", "2a", 0.2636, 0.0967, 0.5007], ["Mg", "2a", 0.2499, 0.5414, 0.7527], ["W", "2a", 0.2392, 0.5346, 0.2363], ["O", "2a", 0.0529, 0.2153, 0.778], ["O", "2a", 0.075, 0.2346, 0.2172], ["O", "2a", 0.1469, 0.5009, 0.4955], ["O", "2a", 0.3272, 0.5637, 0.0117], ["O", "2a", 0.4418, 0.8129, 0.3132], ["O", "2a", 0.4665, 0.8375, 0.6868]], "relaxed_in": "r²SCAN", "starting_structure": "a calculated one from the Open Quantum Materials Database"}, "values": {"band_gap_eV": 5.08, "gap_type": "indirect", "valence_top_at": "zone-boundary point k = (0, 0, 0.5)", "conduction_bottom_at": "Γ", "least_direct_gap_eV": 5.13, "least_direct_gap_at": "Γ", "band_gap_with_spin_orbit_eV": 5.0, "least_direct_gap_with_spin_orbit_eV": 5.05}, "ground_state": {"method": "r²SCAN", "program": "dft", "energy_above_hull_meV_per_atom": 0, "band_gap_eV": 4.0, "band_gap_with_spin_orbit_eV": 3.91, "magnetic_order": "none"}, "notes_on_the_results": {"on_the_method": {"known_error": "In our tests on 35 oxides of early transition metals to which it gave over 4 eV, HSE06's gap was always wider than the measured one, mostly an edge of absorption, by 1.0 eV on average."}}, "run_times": {"this_property": ["HSE06 single point with band energies, 2 runs (20 atoms): 19 s (18 k-points, bands at 1 k-point) and 39 s (24 k-points, bands at 5 k-points) on 16 vCPUs (AMD EPYC).", "HSE06+SOC single point with band energies (20 atoms, 18 k-points, bands at 1 k-point): 3.0 min on 16 vCPUs (AMD EPYC).", "Together these used 63 vCPU-minutes."]}}